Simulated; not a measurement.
{"film": "amorphous GeS₂", "gas": "Ar", "method": "Plane-wave PAW DFT in VASP 6.6.1, at Γ, in fixed periodic cells with one neutral molecule or atom of the gas. The learned potential PET-MAD-S 1.6, with D3, proposed the sites and paths, and chose the optimiser's steps. Any structure here was then relaxed on r²SCAN+rVV10's own forces, with a cutoff of 400 eV and VASP's standard PAW datasets for most non-metals. Those settings also gave the vibrations, and leave multiple bonds such as N₂'s about 1% too long. Energies are single points at those structures, with more accurate datasets and a cutoff of 600 eV, in r²SCAN+rVV10, rev-vdW-DF2, PBE0-D3(BJ) and r²SCAN. The last lacks long-range dispersion, and any of them may prefer another site or path than the first's. Spin is assumed to be absent. Energies have no zero-point or thermal term, unless they say so.", "cells": "The film is modelled by 6 periodic cells, with no surface, which were chosen from 10 for a low energy and a wide gap. First a learned NEP potential quenched them from the melt at a median of about 0.5 K/ps under 0.3 GPa, and the learned PET-MAD-S 1.6 annealed those. r²SCAN, in an earlier build of our DFT code, then aged each by keeping whichever of over 100 local disturbances lowered it, and r²SCAN+rVV10 relaxed it to zero stress. This case tried 5 of them, with their atoms relaxed again in VASP.", "check_against_measurements": "This case has no verdict of its own. r²SCAN+rVV10's medians, with zero-point energy, were compared with measurements by marks that were set beforehand. For He, Ne, H₂, O₂, Ar and N₂ in plain, melt-quenched amorphous SiO₂ they're 0.07 eV from silica glass's heats of solution on average, and five bind too strongly. That passes the mark of 0.1 eV, but is 64% of their mean size, so it shows little more than that they're small. SiO₂ of ordinary density that was built by bond switching does the same.", "known_errors": "These are in r²SCAN+rVV10, with percentages of the values' mean size. A case's cells scatter by 0.12 eV (33%) on average, as a standard deviation, so a median of five is itself rough. In cells of 22 films, nearly all of light elements, eight k-points, relaxing at the final settings, or single points in a second code (our DFT code) each moved the value by at most 0.006 eV (under 2%) on average, as did eight copies of the cell with one molecule, in the learned potential. A harder search from another seed found a site more than 0.05 eV lower in 1 of 30 cells, by 0.38 eV (57% of that one).", "film_alone": {"atoms_in_a_cell": {"Ge": 34, "S": 68}, "density_g_per_cm3": 2.72, "median_gap_at_Γ_eV": {"r²SCAN+rVV10": 1.5, "rev-vdW-DF2": 1.31, "PBE0-D3(BJ)": 2.79, "r²SCAN": 1.51}}, "definitions": "A cell's energy of solution is that of moving one molecule or atom from the vacuum to the lowest site found in that cell, and is negative where it binds. The gas has to stay whole, with no new covalent bond, though it may bind to a metal's ion, and H₂O, NH₃, HF and H₂ to any cation. The potential relaxed it from dozens of starts in each cell, and r²SCAN+rVV10 from the lowest few of those. A real film also has rare sites that cells so small lack, which could hold the first of a gas more tightly. The gas's vibrations are harmonic, with the film held. One whose force constant is negative or under 0.05 eV/Å² is listed as soft, and is raised to that wherever it's used. The film's strain energy is that of its atoms as they stand, with the gas taken away, minus the relaxed film's. Two of the film's atoms count as bonded up to 0.33 Å beyond their covalent radii's sum, but not a metal to a metal, Si or Ge, nor two cations that only share an edge. A bond is listed as broken or made only if their distance also changes by more than 0.5 Å.", "cells_with_a_value": 5, "median_energy_of_solution_eV": {"r²SCAN+rVV10": -0.19, "rev-vdW-DF2": -0.17, "PBE0-D3(BJ)": -0.18, "r²SCAN": 0.0}, "methods_with_dispersion_agree": {"on_the_sign": true, "spread_eV": 0.02, "as_a_percent_of_r²SCAN+rVV10's": 11}, "r²SCAN+rVV10's_median_with_the_gas's_zero-point_energy_eV": -0.18, "by_cell": {"cell 1": {"energy_above_the_free_gas_eV": {"r²SCAN+rVV10": -0.18, "rev-vdW-DF2": -0.15, "PBE0-D3(BJ)": -0.13, "r²SCAN": 0.03}, "r²SCAN+rVV10": {"zero-point_energy_above_the_free_gas's_eV": 0.01, "gas's_wavenumbers_per_cm": [50, 70, 90], "nearest_contacts_Å": "Ar···Ge 3.40, Ar···S 3.46, Ar···S 3.51, Ar···S 3.57, Ar···S 3.62, Ar···S 3.64", "gas's_Bader_charge": -0.02, "from_its_centre_to_the_untouched_film's_nearest_atom_Å": 3.25, "film's_largest_move_Å": "Ge 0.17", "film's_strain_energy_eV": 0.02, "film's_bonds_changed": "none", "film's_atoms_within_4_Å_of_that_centre": "Ge -1.32 3.05 -0.69; S 0.44 -2.23 -2.60; S -2.16 -2.76 0.01; S 2.39 2.65 0.05; S 3.21 -1.14 1.22; S 0.01 -1.91 3.10; S 0.82 1.59 3.21; Ge -0.35 -3.55 -0.98; Ge 1.86 -2.62 2.11; S -2.83 2.50 1.07"}}, "cell 2": {"energy_above_the_free_gas_eV": {"r²SCAN+rVV10": -0.19, "rev-vdW-DF2": -0.17, "PBE0-D3(BJ)": -0.18, "r²SCAN": 0.0}, "r²SCAN+rVV10": {"zero-point_energy_above_the_free_gas's_eV": 0.01, "gas's_wavenumbers_per_cm": [40, 60, 90], "nearest_contacts_Å": "Ar···S 3.40, Ar···S 3.48, Ar···S 3.53, Ar···S 3.55, Ar···S 3.55, Ar···Ge 3.82", "gas's_Bader_charge": -0.02, "from_its_centre_to_the_untouched_film's_nearest_atom_Å": 3.35, "film's_largest_move_Å": "S 0.10", "film's_strain_energy_eV": 0.01, "film's_bonds_changed": "none", "film's_atoms_within_4_Å_of_that_centre": "S 0.89 1.29 3.01; S 3.38 -0.83 -0.07; S -2.89 -1.63 1.22; S -0.40 2.41 -2.58; S -2.80 -0.79 -2.04; Ge -2.67 -2.61 -0.80; S -0.70 -3.68 -0.95"}}, "cell 3": {"energy_above_the_free_gas_eV": {"r²SCAN+rVV10": -0.09, "rev-vdW-DF2": -0.05, "PBE0-D3(BJ)": -0.11, "r²SCAN": 0.11}, "r²SCAN+rVV10": {"zero-point_energy_above_the_free_gas's_eV": 0.01, "gas's_wavenumbers_per_cm": [50, 60, 100], "nearest_contacts_Å": "Ar···S 3.46, Ar···S 3.48, Ar···S 3.51, Ar···S 3.54, Ar···S 3.55, Ar···Ge 3.70", "gas's_Bader_charge": -0.03, "from_its_centre_to_the_untouched_film's_nearest_atom_Å": 3.01, "film's_largest_move_Å": "S 0.48", "film's_strain_energy_eV": 0.08, "film's_bonds_changed": "none", "film's_atoms_within_4_Å_of_that_centre": "S 2.29 0.54 2.54; S 0.53 3.39 0.57; S 1.01 -3.04 -1.44; S -0.01 -0.08 -3.54; S -2.59 -0.15 2.43; Ge -0.37 -2.19 -2.95; Ge 2.39 2.47 1.41; S -2.41 -1.94 -2.11; Ge -2.24 0.06 -3.16; S -0.17 -3.05 2.47; S -2.91 1.79 -2.03"}}, "cell 4": {"energy_above_the_free_gas_eV": {"r²SCAN+rVV10": -0.25, "rev-vdW-DF2": -0.25, "PBE0-D3(BJ)": -0.24, "r²SCAN": -0.08}, "r²SCAN+rVV10": {"zero-point_energy_above_the_free_gas's_eV": 0.01, "gas's_wavenumbers_per_cm": [30, 40, 40], "nearest_contacts_Å": "Ar···S 3.76, Ar···S 3.79, Ar···S 3.87, Ar···S 3.94, Ar···S 3.96, Ar···S 4.03", "gas's_Bader_charge": -0.02, "from_its_centre_to_the_untouched_film's_nearest_atom_Å": 3.77, "film's_largest_move_Å": "S 0.03", "film's_strain_energy_eV": 0.0, "film's_bonds_changed": "none", "film's_atoms_within_4_Å_of_that_centre": "S -0.14 -3.44 1.50; S 3.02 -1.55 -1.68; S 2.32 2.84 1.24; S -2.43 -0.84 2.99; S -1.32 2.00 -3.15"}}, "cell 5": {"energy_above_the_free_gas_eV": {"r²SCAN+rVV10": -0.24, "rev-vdW-DF2": -0.25, "PBE0-D3(BJ)": -0.24, "r²SCAN": -0.08}, "r²SCAN+rVV10": {"zero-point_energy_above_the_free_gas's_eV": 0.01, "gas's_wavenumbers_per_cm": ["soft", 30, 40], "nearest_contacts_Å": "Ar···S 3.61, Ar···S 3.88, Ar···S 3.89, Ar···S 4.04, Ar···Ge 4.19, Ar···S 4.29", "gas's_Bader_charge": -0.01, "from_its_centre_to_the_untouched_film's_nearest_atom_Å": 3.58, "film's_largest_move_Å": "S 0.06", "film's_strain_energy_eV": 0.0, "film's_bonds_changed": "none", "film's_atoms_within_4_Å_of_that_centre": "S -1.38 -0.38 -3.31; S 3.39 0.16 1.89; S -1.91 -1.86 2.83"}}}, "run_times": ["r²SCAN+rVV10 relaxation and vibrations of the free gas, in VASP (1 atoms): 98 s on 16 vCPUs (Intel Xeon).", "single points in r²SCAN+rVV10, then rev-vdW-DF2, then r²SCAN, then PBE0-D3(BJ), in VASP, 16 runs (1 to 103 atoms): 177 to 8,133 s each on 16 vCPUs (AMD EPYC, Intel Xeon).", "r²SCAN+rVV10 relaxation of the film alone, in VASP, 11 runs (102 atoms): 590 to 2,226 s each on 16 vCPUs (AMD EPYC, Intel Xeon).", "the search for sites and paths with the learned potential PET-MAD-S 1.6, 5 runs (103 atoms): 1,492 to 2,549 s each on 16 vCPUs (AMD EPYC).", "r²SCAN+rVV10 relaxation of the gas at a site, in VASP, 19 runs (103 atoms): 409 to 1,591 s each on 16 vCPUs (AMD EPYC, Intel Xeon).", "r²SCAN+rVV10 search for the saddle at a top, in VASP, 40 runs (103 atoms): 1,091 to 8,296 s each on 16 vCPUs (AMD EPYC, Intel Xeon).", "r²SCAN+rVV10 relaxations from both sides of the highest top, in VASP, 5 runs (103 atoms): 2,766 to 5,077 s each on 16 vCPUs (AMD EPYC).", "single points in r²SCAN+rVV10, in VASP, 10 runs (102 atoms): 548 to 986 s each on 16 vCPUs (AMD EPYC, Intel Xeon).", "r²SCAN+rVV10 vibrations of the gas in the held film, in VASP, 10 runs (103 atoms): 1,340 to 2,073 s each on 16 vCPUs (AMD EPYC, Intel Xeon)."]}